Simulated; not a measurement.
{"formula": "MoTe2", "space_group": "P6_3/mmc", "property": "dielectric response", "method": {"name": "r²SCAN perturbation theory for the field, and r²SCAN+rVV10 finite displacements for the vibrations, at 0 K", "program": "dft", "known_error": "In our tests against measurements, in r²SCAN, electronic permittivities over 5, in transition metals' compounds, were typically 16% too high (12 crystals), and static ones under 20 in those compounds were 13% off (10, mostly measured at room temperature)."}, "notes": ["In our tests on crystals that have gaps under 1.5 eV and no Pb or Bi, the electronic permittivity was up to 40% off.", "The indices and the reflectance, at normal incidence, hold well below the gap and above the vibrations, and the polarisability is by Clausius and Mossotti's relation. A single permittivity is a mean over directions, and the single index and the reflectance follow from the mean electronic permittivity. The principal indices are listed lowest first, and the birefringence is their spread.", "Tensors have x along a and y in the plane of a and b, and a Born tensor is that of the atom at its site's listed position, with a row for each direction of the field.", "The listed frequencies are harmonic, at Γ and transverse, with each degenerate set given once. Stability away from Γ wasn't calculated.", "The values leave out spin–orbit coupling.", "The remaining notes are on the crystal's structure and ground state.", "Without spin–orbit coupling, a narrow gap in r²SCAN+rVV10 of a compound of Sb, Te, Hg or Tl can be too wide as well as too narrow."], "values": {"static_permittivity": 16.6, "electronic_permittivity": 15.5, "ionic_permittivity": 1.12, "refractive_index": 3.93, "principal_refractive_indices": [2.958, 4.338, 4.338], "birefringence": 1.38, "reflectance_below_the_gap": 0.353, "electronic_polarisability_Å3_per_formula_unit": 15.2, "static_permittivity_tensor": [[20.4, 0, 0], [0, 20.4, 0], [0, 0, 8.97]], "electronic_permittivity_tensor": [[18.8, 0, 0], [0, 18.8, 0], [0, 0, 8.75]], "born_charges_e": [{"site": "Mo", "mean": -2.55, "tensor": [[-3.12, 0, 0], [0, -3.12, 0], [0, 0, -1.39]]}, {"site": "Te", "mean": 1.27, "tensor": [[1.56, 0, 0], [0, 1.56, 0], [0, 0, 0.7]]}], "infrared_active_frequencies_cm-1": [238, 289], "permittivity_that_each_adds": [1.05, 0.07], "other_optical_frequencies_cm-1": [24, 36, 118, 120, 174, 178, 238, 293], "highest_polar_longitudinal_frequency_cm-1": 292}, "measured": ["The measured highest Raman-active phonon that isn't an LO mode is about 290 cm⁻¹, at room temperature, by Raman scattering, on thick flakes (Froehlicher et al., arXiv:1509.02823, 2015).", "The measured refractive index is 3.3, for light of 1,550 nm polarised along c, by spectroscopic ellipsometry, on exfoliated multilayer flakes (Munkhbat et al., ACS Photonics, 2022).", "The measured refractive index is about 4.84, for light of 1,550 nm polarised in the basal plane, by spectroscopic ellipsometry, on exfoliated multilayer flakes (Munkhbat et al., ACS Photonics, 2022).", "The measured birefringence is about 1.54, negative, for light of 1,550 nm, by spectroscopic ellipsometry, on exfoliated multilayer flakes (Munkhbat et al., ACS Photonics, 2022).", "A measured frequency includes anharmonicity, which a harmonic one leaves out, and a mode that the measurement doesn't see can lie higher.", "An index that is measured with visible or near-infrared light lies above its long-wavelength limit, and the more so the nearer the light is to the gap.", "Measured: electronic permittivity 8.4 (2H, along c, from reflectance at 1.6 um, at liquid-nitrogen temperature).", "Measured: electronic permittivity 8.4 (2H, along c, 77 K, derived from reflectance at 1.6 um, liquid-nitrogen temperature).", "Measured: highest zone-centre phonon 290 cm⁻¹ (micro-Raman).", "Measured: refractive index 4.9 (2H, single crystal, in the basal plane, 77 K, long-wavelength limit, n-type).", "Measured: refractive index 4.84 (2H, at 1550 nm, in the basal plane, spectroscopic ellipsometry).", "Measured: static permittivity 22.3 (2H, in the basal plane, infrared reflectivity)."], "structure": {"cell": {"a": 3.542, "c": 14.18}, "sites": [["Mo", "2c", "1/3", "2/3", 0.25], ["Te", "4f", "1/3", "2/3", 0.6234]], "relaxed_in": "r²SCAN+rVV10", "starting_structure": "a measured one from the Crystallography Open Database"}, "ground_state": {"method": "r²SCAN+rVV10", "program": "dft", "energy_above_hull_meV_per_atom": 0, "magnetic_order": "none"}, "notes_on_the_results": {"notes": ["Of the 1.12 that the ions add to the mean permittivity, 1.05 comes from the vibration at 238 cm⁻¹ (kinetic energy 73% Mo and 27% Te). The polar vibrations' mean frequency, weighted by what each adds and taken over inverse squares, is 240 cm⁻¹.", "The lowest optical vibration's kinetic energy is 73% Te and 27% Mo, and the highest one's 72% Mo and 28% Te.", "The structure's symmetry forbids piezoelectricity."]}, "run_times": {"this_property": ["r²SCAN+rVV10 finite-difference Γ-point phonons with their ground state (6 atoms, 243 k-points): 66 s on 16 vCPUs (AMD EPYC).", "r²SCAN DFPT permittivity and Born charges with their ground state (6 atoms, 243 k-points, 400-point k-mesh for the field's response in a reduced basis): 2.0 min on 16 vCPUs (AMD EPYC).", "Together these used 50 vCPU-minutes."]}}